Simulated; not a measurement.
{"formula": "CsMgSbS3", "space_group": "P2_1/m", "property": "spin–orbit splittings at the band edges", "method": {"name": "r²SCAN with spin–orbit coupling", "program": "dft", "known_error": "In our tests on 11 semiconductors with no atom heavier than tellurium, r²SCAN's split-off energies were typically 5% under the measured ones (in Carrier and Wei, arXiv:cond-mat/0403409), while its gaps are usually too narrow, and its spin splittings have had only one test against measurement (Sakano et al., arXiv:1205.3005)."}, "notes": ["The bands, and so the gap, were made self-consistent with spin–orbit coupling, with no atom moved.", "The crystal has an inversion, which with time reversal keeps every level twofold, so no band's spins are split.", "Coordinates of k are in the reciprocal axes of the conventional cell.", "The remaining notes are on the crystal's structure and ground state.", "The gap in r²SCAN+rVV10 is typically 20 to 30% too narrow, by our tests."], "structure": {"cell": {"a": 9.494, "b": 4.069, "c": 10.014, "beta": 106.19}, "sites": [["Cs", "2e", 0.1803, 0.25, 0.2189], ["Sb", "2e", 0.6494, 0.25, 0.1338], ["Mg", "2e", 0.0984, 0.25, 0.6024], ["S", "2e", 0.1574, 0.25, 0.8584], ["S", "2e", 0.5671, 0.25, 0.8802], ["S", "2e", 0.829, 0.25, 0.4934]], "relaxed_in": "r²SCAN+rVV10", "starting_structure": "a guess, made by putting other elements into a known structure and scaling its cell"}, "values": {"r²SCAN_gap_without_the_coupling_eV": 1.91, "r²SCAN_gap_with_the_coupling_eV": 1.84, "valence_top_at": "near k = (0, 0.23, 0)", "conduction_bottom_at": "zone-boundary point k = (0.5, 0, 0)", "valence_spin_splitting_meV": 0, "valence_spin_splitting_coefficient_α_eV_Å": 0, "conduction_spin_splitting_meV": 0, "conduction_spin_splitting_coefficient_α_eV_Å": 0}, "ground_state": {"method": "r²SCAN+rVV10", "program": "dft", "energy_above_hull_meV_per_atom": 83, "magnetic_order": "none"}, "notes_on_the_results": {"notes": ["Without the coupling, neither edge is a threefold level that lies clear of the other bands, so no split-off energy is given."]}, "run_times": {"this_property": ["r²SCAN single point, 2 runs (12 atoms): 13 s (24 k-points) and 23 s (100 k-points) on 4 vCPUs (Intel Xeon).", "r²SCAN single point with band energies (12 atoms, 24 k-points, bands at 85 k-points): 12 s on 16 vCPUs (Intel Xeon).", "r²SCAN single point with band energies, 2 runs (12 atoms, 24 k-points): 14 s (bands at 11 k-points) and 23 s (bands at 35 k-points) on 4 vCPUs (Intel Xeon).", "r²SCAN+SOC single point with band energies (12 atoms, 24 k-points, with a search for the band edges over many further k-points): 20 s on 16 vCPUs (Intel Xeon).", "Together these used 13 vCPU-minutes."]}}